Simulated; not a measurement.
{"material": "amorphous Ge₅₁Ti₄₉ oxide", "family": "optical oxide films and glasses", "design": {"base": "Ti", "second": "Ge", "second_percent": 51, "third": null, "third_percent": 0, "fourth": null, "fourth_percent": 0}, "nominal_atomic_percent": {"Ge": 17.0, "O": 66.67, "Ti": 16.33}, "method": "One cell of this glass, which learned potentials quenched from the melt and DFT then relaxed. One cell's values scatter about the glass's. Springs kept the hot anions from pairing. So fast a quench leaves more disorder than a real glass has, and the composition may really crystallise or unmix. VASP then calculated the cells in r²SCAN+rVV10 at one k-point, without spin. A cell counts as relaxed if no force is over 0.15 eV/Å. A learned potential proposes how the ions follow a strain or a field, and directions in which it slides are pinned. That can leave one cell's modulus a fifth too high. The moduli are Voigt's averages, an upper bound. Neighbours are counted within 1.32 times the cation's usual distance to its three nearest anions, and their means are over the cations. The mean bond length averages each kind of bond's median. The formation energy is from the elements' crystals and molecules, whose runs had their own cutoff and k-meshes, with no correction. The electrons' responses are plain r²SCAN's. The spectrum is of independent electrons on a finer mesh, with the empty bands raised by HSE06's shift. Tauc's line is fitted where α is 30,000 to 200,000 per cm, and no gap is given where it ends well below the cells' lowest transitions. The index is at 633 nm, from ε∞ in a finite field, with that spectrum's dispersion.", "check_against_measurements": {"summary": "Against measurements on dense films and bulk glasses of oxides and oxynitrides, this method's mean error, and its root-mean-square error in a change, were: density 1% low and 5% (45 cases); Young's modulus 18% low and 21% (29 cases); index 1% high and 3% (34 cases); dielectric constant κ 3% low and 37% (76 cases); Tauc gap 13% low and 23% (31 cases, and 1 with no value). Over amorphous materials of all sorts, they were 1% high and 2% for 50 bond lengths, and 1% high and 13% for 53 coordination numbers. No formation energy or thermal conductivity was compared.", "properties": {"density": {"bar": "met", "least_change_taken_as_resolved": "12%"}, "Young's modulus": {"bar": "missed, with an error in a change of 21% (23% among films), against a bar of 11% and 64% for predicting no change", "least_change_taken_as_resolved": "26%"}, "refractive index": {"bar": "missed, with an error in a change of 4.1% among films, against a bar of 3.5% and 19% for predicting no change", "least_change_taken_as_resolved": "7%"}, "dielectric constant κ": {"bar": "missed, with an error in a change of 37% (45% among films), against a bar of 15% and 90% for predicting no change", "least_change_taken_as_resolved": "57%"}, "Tauc gap": {"bar": "missed, with an error in a change of 23%, against a bar of 9% and 39% for predicting no change", "least_change_taken_as_resolved": "26%"}, "mean bond length": {"bar": "missed, with an error in a change of 2.7% among films, against a bar of 2% and 22% for predicting no change", "least_change_taken_as_resolved": "4%"}, "mean coordination number": {"bar": "missed, with an error in a change of 13% (15% among films), against a bar of 10% and 69% for predicting no change", "least_change_taken_as_resolved": "17%"}}}, "atoms_in_the_cell": {"Ge": 17, "O": 66, "Ti": 16}, "density_g_per_cm3": 3.586, "youngs_modulus_gpa": 60.739, "mean_coordination": 4.697, "mean_bond_length_angstrom": 1.827, "formation_energy_ev_per_atom": -2.465, "static_dielectric_constant": 9.923, "refractive_index": 1.901, "tauc_gap_ev": 4.503, "bulk_modulus_gpa": 41.161, "shear_modulus_gpa": 24.217, "electronic_dielectric_constant": 3.475, "hse06_gap_between_levels_at_gamma_ev": 4.152, "failures": [], "structure_from_the_learned_potential": {"cubic_cell_side_angstrom": 11.224, "positions_angstrom": {"Ge": [[5.331, 8.592, 3.433], [1.306, 10.471, 1.991], [1.982, 3.609, 3.471], [8.072, 7.607, 2.727], [9.109, 6.244, 9.793], [10.165, 4.268, 4.63], [9.444, 10.247, 1.814], [0.483, 10.873, 7.604], [7.518, 8.313, 8.076], [7.569, 0.283, 3.856], [4.257, 4.847, 11.024], [9.731, 2.195, 10.621], [0.836, 6.48, 9.25], [10.126, 6.481, 6.893], [8.014, 10.522, 10.491], [5.828, 2.689, 4.049], [4.68, 5.347, 2.747]], "O": [[0.247, 2.274, 10.784], [10.626, 7.095, 10.05], [8.939, 9.476, 0.325], [9.296, 5.427, 8.11], [1.541, 2.905, 1.955], [5.143, 5.63, 1.097], [5.921, 4.289, 3.383], [6.453, 0.543, 6.369], [5.968, 7.55, 8.009], [3.829, 5.172, 5.828], [5.247, 2.784, 5.702], [6.357, 10.603, 10.964], [10.932, 11.113, 1.641], [7.676, 10.05, 8.765], [1.15, 10.012, 8.981], [0.504, 6.763, 7.502], [7.791, 7.574, 4.484], [9.862, 5.862, 5.314], [8.24, 0.204, 2.251], [4.49, 5.723, 9.549], [1.279, 10.232, 6.188], [0.71, 1.32, 7.917], [4.998, 8.55, 5.234], [0.649, 4.279, 4.363], [8.917, 2.809, 0.776], [4.094, 9.582, 2.719], [8.732, 10.833, 5.048], [5.738, 1.157, 8.985], [8.163, 1.598, 7.666], [9.933, 2.994, 9.009], [4.742, 6.85, 3.651], [7.019, 3.75, 7.602], [8.007, 7.573, 9.612], [10.568, 8.373, 5.343], [8.604, 4.997, 10.804], [6.153, 10.46, 4.01], [0.983, 9.355, 3.275], [9.082, 0.634, 10.212], [2.81, 2.697, 4.711], [8.941, 7.807, 7.04], [0.78, 4.761, 9.558], [4.253, 8.899, 9.939], [3.886, 11.119, 5.208], [9.259, 8.957, 3.013], [4.273, 2.748, 7.878], [6.558, 8.303, 2.201], [1.814, 3.653, 7.265], [3.582, 0.158, 10.048], [2.407, 0.422, 2.596], [4.816, 3.191, 10.811], [2.168, 7.48, 4.947], [2.183, 7.515, 9.712], [11.021, 4.753, 1.02], [4.851, 10.122, 7.744], [3.033, 4.945, 3.051], [3.434, 7.417, 7.281], [8.671, 6.31, 1.864], [4.969, 1.601, 2.992], [9.284, 4.022, 3.192], [9.973, 10.618, 7.375], [2.384, 2.718, 9.792], [1.845, 9.637, 0.556], [2.602, 4.884, 0.3], [7.429, 1.982, 4.188], [9.699, 3.317, 6.05], [7.327, 9.392, 6.509]], "Ti": [[6.099, 2.171, 7.365], [4.354, 7.364, 8.815], [5.294, 10.293, 6.045], [1.175, 3.757, 0.373], [3.75, 6.984, 5.557], [1.027, 8.888, 4.99], [8.803, 8.838, 5.273], [9.283, 4.563, 1.381], [5.158, 10.638, 9.528], [4.055, 2.064, 9.63], [8.264, 11.134, 7.054], [4.007, 0.089, 3.417], [3.376, 3.504, 6.285], [2.395, 9.418, 10.118], [0.92, 2.975, 8.688], [8.806, 3.419, 7.606]]}}, "structure_relaxed_by_dft": {"cubic_cell_side_angstrom": 11.228, "positions_angstrom": {"Ge": [[5.37, 8.656, 3.501], [1.259, 10.428, 2.098], [2.001, 3.681, 3.452], [8.042, 7.566, 2.716], [9.05, 6.181, 9.696], [10.159, 4.2, 4.562], [9.424, 10.184, 1.822], [0.525, 10.801, 7.662], [7.477, 8.334, 8.075], [7.558, 0.261, 3.851], [4.278, 5.026, 11.061], [9.827, 2.14, 10.569], [0.73, 6.364, 9.147], [10.103, 6.522, 6.731], [8.06, 10.489, 10.469], [5.824, 2.683, 4.002], [4.704, 5.419, 2.787]], "O": [[0.346, 2.235, 10.744], [10.559, 7.074, 9.935], [8.93, 9.408, 0.322], [9.343, 5.394, 8.019], [1.627, 2.947, 1.926], [5.119, 5.834, 1.145], [5.929, 4.286, 3.33], [6.498, 0.558, 6.366], [5.829, 7.799, 8.016], [3.891, 5.2, 5.855], [5.267, 2.778, 5.664], [6.384, 10.56, 10.894], [10.905, 11.075, 1.676], [7.828, 10.024, 8.737], [1.03, 9.951, 9.126], [0.495, 6.686, 7.401], [7.701, 7.607, 4.485], [9.665, 5.741, 5.249], [8.191, 0.12, 2.233], [4.519, 5.901, 9.581], [1.349, 10.005, 6.338], [0.904, 1.227, 7.938], [4.934, 8.617, 5.306], [0.644, 4.369, 4.308], [8.98, 2.744, 0.709], [4.066, 9.584, 2.786], [8.735, 10.79, 5.024], [5.814, 1.257, 9.002], [8.22, 1.593, 7.661], [10.027, 2.915, 8.942], [4.836, 6.882, 3.752], [7.117, 3.76, 7.484], [7.879, 7.46, 9.562], [10.521, 8.137, 5.437], [8.604, 4.94, 10.753], [6.133, 10.448, 4.05], [0.88, 9.422, 3.469], [9.19, 0.555, 10.206], [2.834, 2.758, 4.685], [8.845, 7.77, 7.021], [0.72, 4.683, 9.54], [3.968, 9.073, 9.907], [3.888, 11.209, 5.229], [9.279, 8.88, 3.024], [4.367, 2.85, 7.87], [6.557, 8.342, 2.21], [1.867, 3.642, 7.255], [3.74, 0.531, 10.294], [2.347, 0.418, 2.643], [4.949, 3.411, 10.862], [2.185, 7.399, 4.871], [2.075, 7.351, 9.727], [11.024, 4.705, 0.953], [4.762, 10.341, 7.801], [3.045, 5.037, 3.06], [3.326, 7.463, 7.287], [8.65, 6.245, 1.885], [4.964, 1.583, 2.955], [9.313, 3.888, 3.113], [10.035, 10.634, 7.301], [2.483, 2.87, 9.814], [1.775, 9.46, 0.738], [2.604, 4.982, 0.277], [7.43, 1.969, 4.153], [9.813, 3.201, 5.994], [7.306, 9.416, 6.499]], "Ti": [[6.153, 2.209, 7.336], [4.249, 7.504, 8.811], [5.253, 10.357, 6.103], [1.237, 3.764, 0.329], [3.76, 7.004, 5.579], [0.992, 8.737, 5.093], [8.752, 8.817, 5.281], [9.29, 4.501, 1.319], [5.061, 10.805, 9.608], [4.204, 2.268, 9.686], [8.299, 11.143, 7.053], [3.969, 0.104, 3.429], [3.428, 3.523, 6.276], [2.137, 9.131, 10.252], [1.015, 2.916, 8.683], [8.908, 3.402, 7.539]]}}, "run_times": ["melt and quench on the learned potential PET-MAD-S 1.6 (with VASP's single points, to correct its pressure), 6 runs (99 to 102 atoms): 7,818 to 10,914 s each on 4 vCPUs (AMD EPYC).", "r²SCAN+rVV10 relaxation in VASP, 6 runs (99 to 102 atoms): 655 to 3,686 s each on 16 vCPUs (AMD EPYC, Intel Xeon).", "r²SCAN response to a field in VASP, 4 runs (99 to 102 atoms): 1,100 to 3,808 s each on 16 vCPUs (AMD EPYC, Intel Xeon).", "r²SCAN+rVV10 force constants in VASP, 4 runs (99 to 102 atoms): 1,418 to 1,933 s each on 16 vCPUs (AMD EPYC, Intel Xeon).", "r²SCAN+rVV10 elastic constants in VASP, 6 runs (99 to 102 atoms): 1,893 to 3,644 s each on 16 vCPUs (AMD EPYC, Intel Xeon).", "HSE06 levels in VASP, 4 runs (99 to 102 atoms): 288 to 493 s each on 16 vCPUs (AMD EPYC, Intel Xeon).", "r²SCAN optical spectrum in VASP, 4 runs (99 to 102 atoms): 711 to 1,314 s each on 16 vCPUs (AMD EPYC, Intel Xeon).", "r²SCAN response to a field in VASP (again, by damped steps, as the Born charges had missed their sum rule) (99 atoms): 4,389 s on 16 vCPUs (AMD EPYC)."]}